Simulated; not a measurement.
{"material": "Ti₃AlC₂ on α-Ga₂O₃(0001)", "family": "contacts to zinc oxide and gallium oxide", "design": {"semiconductor": "alpha-Ga2O3", "face": "(0001)", "contact": "Ti3AlC2"}, "name": "Ti₃AlC₂ on α-Ga₂O₃(0001)", "semiconductor": "alpha-Ga2O3", "semiconductor_face": "(0001)", "contact": "Ti3AlC2", "contact_structure": "MAX phase", "contact_space_group": "P6_3/mmc", "spin": "none, so any magnetic order is left out", "terminating_element": null, "segregated_element": null, "method": "Periodic cells of alternating semiconductor and contact, each with two interfaces and its own orientation of the contact, which takes the strain. The learned potential PET-MAD chose each cell's endings and arrangement. Our DFT code then relaxed all but the semiconductor's middle in r²SCAN (PAW, 480 eV). A barrier joins r²SCAN's Fermi level to the bulk's HSE06 band edges through the electrostatic potential in that middle, with spin–orbit coupling in the valence edge. It and the interface energy are means of the cell's two interfaces. The interface energy is against the bulk semiconductor and the strained contact, whose strain energy is the learned potential's, at the chemical potentials given, which are in the middle of any range that is left free, and against the pure element for any added atoms. That with no reservoir has each cell at the potentials that favour it least, of those that the two crystals allow. A relaxation has settled once its forces are under 0.12 eV/Å and the next step promises under 0.03 eV, or once they are under 0.35 eV/Å and two steps have gained under 0.03 eV.", "check_against_measurements": {"summary": "This method failed its comparison with measurements on such contacts. Against published electron barriers of 28 contacts on ZnO and β-Ga₂O₃, it was 0.57 eV off (root mean square), and 0.28 eV too low on average. The difference between two contacts was 0.75 eV off, which is worse than the 0.25 eV of predicting none, as it makes barriers vary with the metal far more than measured ones do. Compounds and interface energies are unchecked. That comparison came before the search was made to favour stoichiometric faces, and a rerun of most of its cases was still worse than predicting none. The calculated gaps of ZnO and β-Ga₂O₃ are only 2.50 and 4.19 eV, against a measured 3.35 (as quoted in Allen's thesis, University of Canterbury, 2008) and 4.88 (as quoted by Mock et al., Physical Review B 96, 245205, 2017), so hole barriers are probably too low. So these values are this method's, and aren't known to be a real contact's.", "properties": {}}, "notes": ["every interface is clean and at 0 K; the search lets the outer 3 to 4 Å of each crystal mix, which for a reactive metal can take up most or all of the contact, as that may be only 11 Å thick", "the search is short and can miss the lowest arrangement, and the barriers have no image lowering or band bending", "the k-mesh is shifted to leave out the zone's centre, so states at a band's very edge aren't sampled; a negative barrier means that the Fermi level lies in the band, and its size is rough", "VASP supplied the band edges' small steps from the k-mesh to the true extrema, and the spin–orbit shift", "in choosing the cells, any more or less O than a stoichiometric face has was priced at whichever end of the semiconductor's range of chemical potentials favours it least"], "caution": "Some of these results are doubtful; see the notes after them.", "electron_barrier_eV": -0.43, "hole_barrier_eV": 5.06, "hse06_band_gap_eV": 4.62, "interface_energy_J_per_m2": -4.46, "interface_energy_with_no_reservoir_J_per_m2": -0.46, "values_are": "means over the cells", "cells_without_a_result": 0, "barrier_standard_error_eV": 0.27, "barrier_standard_error_is": "from the 0.27 eV by which such a contact's cells usually scatter", "chemical_potentials_against_the_elements_eV": {"Ga": -2.59, "O": -1.72, "Ti": -0.62, "Al": -1.86, "C": -0.93}, "cells": [{"contact_face": "(0001)", "contact_strains_percent": [-6.2, -6.2], "area_angstrom2": 43.0, "formula": "C36Al12Ga40O66Ti54", "electron_barrier_eV": -0.43, "hole_barrier_eV": 5.06, "interface_energy_J_per_m2": -4.46, "rough_electron_barriers_at_the_semiconductors_upper_and_lower_faces_from_the_field_in_its_middle_eV": [-0.34, -0.52], "k_mesh": [6, 4, 1], "largest_force_eV_per_angstrom": 0.088, "relaxation_settled": true, "thickest_mixed_layer_angstrom": 0.0, "contact_atoms": 102, "contact_atoms_over_3.6_angstrom_from_the_semiconductors": 78, "structure_from_the_learned_potential": {"lattice_angstrom": [[4.984, 0.0, 0.0], [0.0, 8.633, 0.0], [-0.013, 0.0, 49.751]], "species": ["Ti", "Ti", "Ti", "Ti", "Ti", "Ti", "C", "C", "C", "C", "C", "C", "Ti", "Ti", "Ti", "Ti", "Ti", "Ti", "O", "O", "O", "O", "O", "O", "Ga", "Ga", "Ga", "Ga", "O", "O", "O", "O", "O", "O", "Ga", "Ga", "Ga", "Ga", "O", "O", "O", "O", "O", "O", "Ga", "Ga", "Ga", "Ga", "O", "O", "O", "O", "O", "O", "Ga", "Ga", "Ga", "Ga", "O", "O", "O", "O", "O", "O", "Ga", "Ga", "Ga", "Ga", "O", "O", "O", "O", "O", "O", "Ga", "Ga", "Ga", "Ga", "O", "O", "O", "O", "O", "O", "Ga", "Ga", "Ga", "Ga", "O", "O", "O", "O", "O", "O", "Ga", "Ga", "Ga", "Ga", "O", "O", "O", "O", "O", "O", "Ga", "Ga", "Ga", "Ga", "O", "O", "O", "O", "O", "O", "Ga", "Ga", "Ga", "Ga", "O", "O", "O", "O", "O", "O", "Ti", "Ti", "Ti", "Ti", "Ti", "Ti", "C", "C", "C", "C", "C", "C", "Ti", "Ti", "Ti", "Ti", "Ti", "Ti", "C", "C", "C", "C", "C", "C", "Ti", "Ti", "Ti", "Ti", "Ti", "Ti", "Al", "Al", "Al", "Al", "Al", "Al", "Ti", "Ti", "Ti", "Ti", "Ti", "Ti", "C", "C", "C", "C", "C", "C", "Ti", "Ti", "Ti", "Ti", "Ti", "Ti", "C", "C", "C", "C", "C", "C", "Ti", "Ti", "Ti", "Ti", "Ti", "Ti", "Al", "Al", "Al", "Al", "Al", "Al", "Ti", "Ti", "Ti", "Ti", "Ti", "Ti", "C", "C", "C", "C", "C", "C"], "cartesian_positions_angstrom": [[3.331, 5.756, -15.271], [0.839, 4.316, -15.272], [3.331, -0.0, -15.272], [0.839, 1.44, -15.271], [0.84, 7.194, -15.271], [3.332, 2.878, -15.271], [1.651, 8.628, -13.948], [4.144, 4.312, -13.948], [4.168, 7.215, -13.947], [1.676, 2.898, -13.947], [4.178, 1.425, -13.947], [1.686, 5.742, -13.947], [0.008, 5.757, -12.856], [2.5, 1.441, -12.856], [2.5, 7.197, -12.791], [0.008, 2.88, -12.791], [2.499, 4.32, -12.67], [0.007, 0.003, -12.67], [3.226, 8.622, -11.396], [0.879, 1.534, -11.397], [3.371, 5.851, -11.397], [0.734, 4.305, -11.396], [0.902, 7.111, -11.395], [3.394, 2.795, -11.395], [0.004, 5.756, -10.222], [2.496, 1.439, -10.222], [0.002, 2.878, -9.918], [2.494, 7.195, -9.918], [4.203, 7.09, -9.043], [1.732, 0.094, -9.042], [4.223, 4.41, -9.043], [1.551, 5.768, -9.043], [1.711, 2.773, -9.043], [4.043, 1.452, -9.043], [0.002, 8.634, -8.165], [2.494, 4.317, -8.165], [2.493, 1.439, -7.462], [4.985, 5.755, -7.462], [3.261, 3.018, -6.784], [3.477, 8.617, -6.784], [0.984, 4.301, -6.783], [0.768, 7.333, -6.784], [0.742, 1.315, -6.783], [3.234, 5.631, -6.783], [0.0, 2.878, -5.892], [2.492, 7.194, -5.893], [4.984, -0.0, -5.293], [2.492, 4.316, -5.293], [1.743, 8.512, -4.532], [4.217, 1.57, -4.533], [1.518, 2.867, -4.532], [4.235, 4.196, -4.532], [1.724, 5.887, -4.533], [4.01, 7.184, -4.533], [2.492, 1.439, -3.657], [0.0, 5.755, -3.657], [0.0, 2.878, -3.064], [2.492, 7.194, -3.064], [0.757, 4.445, -2.24], [3.249, 2.75, -2.24], [0.979, 1.439, -2.24], [3.249, 0.128, -2.24], [0.757, 7.066, -2.24], [3.471, 5.755, -2.24], [2.492, 4.316, -1.417], [0.0, 0.0, -1.417], [2.492, 1.439, -0.823], [0.0, 5.755, -0.823], [4.228, 1.311, 0.0], [1.736, 3.006, 0.0], [4.005, 4.316, 0.0], [1.736, 5.627, 0.0], [4.228, 7.322, 0.0], [1.513, 8.633, 0.0], [0.0, 2.878, 0.823], [2.492, 7.194, 0.823], [2.492, 4.316, 1.417], [4.984, 8.633, 1.417], [3.249, 5.884, 2.24], [0.757, 4.188, 2.24], [3.471, 2.878, 2.24], [0.757, 1.567, 2.24], [3.249, 8.505, 2.24], [0.979, 7.194, 2.24], [0.0, 5.755, 3.064], [2.492, 1.439, 3.064], [0.0, 2.878, 3.657], [2.492, 7.194, 3.657], [1.727, 2.747, 4.528], [4.234, 4.438, 4.528], [1.518, 5.765, 4.528], [4.219, 7.064, 4.528], [1.742, 0.122, 4.528], [4.01, 1.448, 4.528], [2.492, 4.317, 5.294], [4.985, 8.633, 5.294], [0.0, 5.756, 5.893], [2.493, 1.44, 5.893], [3.236, 3.004, 6.777], [3.477, 0.013, 6.777], [0.985, 4.33, 6.778], [3.259, 5.616, 6.779], [0.744, 7.32, 6.777], [0.768, 1.3, 6.779], [2.493, 7.194, 7.467], [4.985, 2.878, 7.466], [2.494, 4.316, 8.162], [4.986, 8.633, 8.162], [1.738, 8.54, 9.032], [1.707, 5.866, 9.033], [4.199, 1.549, 9.033], [4.23, 4.224, 9.032], [4.041, 7.178, 9.035], [1.548, 2.861, 9.035], [0.003, 5.756, 9.924], [2.495, 1.439, 9.923], [2.495, 7.194, 10.228], [0.003, 2.878, 10.228], [0.872, 7.088, 11.367], [3.364, 2.771, 11.367], [0.722, 4.337, 11.368], [3.214, 0.02, 11.368], [3.399, 5.842, 11.367], [0.906, 1.525, 11.367], [1.645, 0.014, 12.746], [4.137, 4.33, 12.746], [4.172, 7.207, 12.747], [1.68, 2.89, 12.747], [4.155, 1.421, 12.747], [1.662, 5.738, 12.747], [2.495, 7.195, 13.898], [0.003, 2.878, 13.898], [2.495, 1.439, 13.91], [0.002, 5.756, 13.91], [0.002, 0.001, 13.931], [2.494, 4.317, 13.931], [0.831, 1.442, 15.24], [3.324, 5.758, 15.24], [3.326, 2.879, 15.241], [0.834, 7.196, 15.241], [3.324, 8.633, 15.241], [0.832, 4.316, 15.241], [1.664, 2.88, 16.575], [4.156, 1.44, 16.575], [1.664, 5.756, 16.575], [4.155, 4.318, 16.575], [1.663, 0.002, 16.575], [4.156, 7.196, 16.575], [0.002, 2.88, 17.717], [2.494, 1.441, 17.717], [0.002, 5.758, 17.717], [2.494, 4.319, 17.718], [0.002, 0.002, 17.718], [2.494, 7.196, 17.717], [0.831, 4.318, 20.049], [3.323, 2.879, 20.049], [0.831, 7.195, 20.049], [3.323, 5.756, 20.049], [0.831, 1.44, 20.049], [3.323, 0.001, 20.049], [4.982, 2.873, 22.379], [2.49, 1.435, 22.379], [4.982, 5.751, 22.379], [2.49, 4.312, 22.379], [4.982, 8.629, 22.379], [2.49, 7.19, 22.379], [1.659, 2.873, 23.526], [4.151, 1.434, 23.526], [1.659, 5.751, 23.526], [4.151, 4.312, 23.526], [1.659, 8.628, 23.526], [4.151, 7.19, 23.526], [0.829, 4.314, 24.86], [3.321, 2.876, 24.86], [0.829, 7.192, 24.86], [3.321, 5.753, 24.86], [0.829, 1.437, 24.86], [3.321, 8.631, 24.86], [-0.0, 2.874, 26.191], [2.492, 1.436, 26.191], [-0.0, 5.752, 26.191], [2.492, 4.313, 26.191], [-0.0, 8.63, 26.191], [2.492, 7.191, 26.191], [1.661, 2.875, 27.342], [4.153, 1.436, 27.342], [1.661, 5.753, 27.342], [4.153, 4.314, 27.342], [1.661, 8.631, 27.342], [4.153, 7.192, 27.342], [0.826, 4.318, 29.672], [3.318, 2.879, 29.672], [0.826, 7.195, 29.672], [3.318, 5.757, 29.672], [0.826, 1.44, 29.672], [3.318, 0.001, 29.672], [1.657, 2.879, 32.002], [4.15, 1.438, 32.003], [1.657, 5.754, 32.003], [4.148, 4.316, 32.002], [1.655, 8.632, 32.002], [4.149, 7.195, 32.002], [-0.004, 2.876, 33.141], [2.488, 1.438, 33.139], [-0.004, 5.754, 33.139], [2.488, 4.315, 33.146], [-0.004, 8.632, 33.146], [2.488, 7.193, 33.141]]}, "structure_relaxed_in_r2scan": {"lattice_angstrom": [[4.984, 0.0, 0.0], [0.0, 8.633, 0.0], [-0.004, -0.0, 49.698]], "species": ["Ti", "Ti", "Ti", "Ti", "Ti", "Ti", "C", "C", "C", "C", "C", "C", "Ti", "Ti", "Ti", "Ti", "Ti", "Ti", "O", "O", "O", "O", "O", "O", "Ga", "Ga", "Ga", "Ga", "O", "O", "O", "O", "O", "O", "Ga", "Ga", "Ga", "Ga", "O", "O", "O", "O", "O", "O", "Ga", "Ga", "Ga", "Ga", "O", "O", "O", "O", "O", "O", "Ga", "Ga", "Ga", "Ga", "O", "O", "O", "O", "O", "O", "Ga", "Ga", "Ga", "Ga", "O", "O", "O", "O", "O", "O", "Ga", "Ga", "Ga", "Ga", "O", "O", "O", "O", "O", "O", "Ga", "Ga", "Ga", "Ga", "O", "O", "O", "O", "O", "O", "Ga", "Ga", "Ga", "Ga", "O", "O", "O", "O", "O", "O", "Ga", "Ga", "Ga", "Ga", "O", "O", "O", "O", "O", "O", "Ga", "Ga", "Ga", "Ga", "O", "O", "O", "O", "O", "O", "Ti", "Ti", "Ti", "Ti", "Ti", "Ti", "C", "C", "C", "C", "C", "C", "Ti", "Ti", "Ti", "Ti", "Ti", "Ti", "C", "C", "C", "C", "C", "C", "Ti", "Ti", "Ti", "Ti", "Ti", "Ti", "Al", "Al", "Al", "Al", "Al", "Al", "Ti", "Ti", "Ti", "Ti", "Ti", "Ti", "C", "C", "C", "C", "C", "C", "Ti", "Ti", "Ti", "Ti", "Ti", "Ti", "C", "C", "C", "C", "C", "C", "Ti", "Ti", "Ti", "Ti", "Ti", "Ti", "Al", "Al", "Al", "Al", "Al", "Al", "Ti", "Ti", "Ti", "Ti", "Ti", "Ti", "C", "C", "C", "C", "C", "C"], "cartesian_positions_angstrom": [[3.325, 5.756, -15.242], [0.833, 4.316, -15.243], [3.325, -0.001, -15.243], [0.833, 1.44, -15.242], [0.834, 7.194, -15.242], [3.326, 2.877, -15.242], [1.647, 8.631, -13.927], [4.139, 4.314, -13.927], [4.164, 7.211, -13.927], [1.672, 2.894, -13.927], [4.168, 1.424, -13.927], [1.676, 5.741, -13.927], [0.006, 5.754, -12.847], [2.498, 1.438, -12.847], [2.498, 7.195, -12.799], [0.006, 2.878, -12.799], [2.497, 4.316, -12.687], [0.005, -0.0, -12.687], [3.207, 8.612, -11.354], [0.878, 1.554, -11.355], [3.371, 5.871, -11.356], [0.715, 4.296, -11.354], [0.914, 7.1, -11.355], [3.406, 2.783, -11.355], [0.004, 5.756, -10.224], [2.496, 1.439, -10.224], [0.003, 2.878, -9.961], [2.495, 7.195, -9.961], [4.196, 7.08, -9.008], [1.744, 0.092, -9.007], [4.236, 4.408, -9.007], [1.546, 5.78, -9.007], [1.703, 2.763, -9.008], [4.038, 1.463, -9.007], [0.003, 8.633, -8.184], [2.495, 4.317, -8.184], [2.494, 1.439, -7.491], [4.986, 5.755, -7.491], [3.251, 3.013, -6.749], [3.479, 8.63, -6.749], [0.987, 4.313, -6.748], [0.759, 7.329, -6.749], [0.752, 1.307, -6.749], [3.244, 5.624, -6.749], [0.001, 2.878, -5.905], [2.494, 7.194, -5.905], [4.985, 0.0, -5.31], [2.493, 4.317, -5.309], [1.739, 8.507, -4.499], [4.226, 1.568, -4.499], [1.514, 2.875, -4.499], [4.231, 4.19, -4.499], [1.733, 5.885, -4.499], [4.006, 7.191, -4.499], [2.492, 1.439, -3.657], [0.0, 5.755, -3.657], [0.0, 2.878, -3.064], [2.492, 7.194, -3.064], [0.757, 4.445, -2.24], [3.249, 2.75, -2.24], [0.979, 1.439, -2.24], [3.249, 0.128, -2.24], [0.757, 7.066, -2.24], [3.471, 5.755, -2.24], [2.492, 4.316, -1.417], [0.0, 0.0, -1.417], [2.492, 1.439, -0.823], [0.0, 5.755, -0.823], [4.228, 1.311, 0.0], [1.736, 3.006, 0.0], [4.005, 4.316, 0.0], [1.736, 5.627, 0.0], [4.228, 7.322, 0.0], [1.513, 8.633, 0.0], [0.0, 2.878, 0.823], [2.492, 7.194, 0.823], [2.492, 4.316, 1.417], [4.984, 8.633, 1.417], [3.249, 5.884, 2.24], [0.757, 4.188, 2.24], [3.471, 2.878, 2.24], [0.757, 1.567, 2.24], [3.249, 8.505, 2.24], [0.979, 7.194, 2.24], [0.0, 5.755, 3.064], [2.492, 1.439, 3.064], [0.0, 2.878, 3.657], [2.492, 7.194, 3.657], [1.733, 2.748, 4.498], [4.229, 4.444, 4.498], [1.514, 5.758, 4.498], [4.225, 7.065, 4.498], [1.738, 0.127, 4.498], [4.006, 1.441, 4.498], [2.492, 4.316, 5.314], [4.985, 8.633, 5.314], [-0.0, 5.755, 5.908], [2.493, 1.439, 5.908], [3.244, 3.009, 6.748], [3.476, 0.002, 6.748], [0.984, 4.319, 6.748], [3.248, 5.622, 6.748], [0.752, 7.325, 6.748], [0.757, 1.305, 6.749], [2.492, 7.194, 7.507], [4.984, 2.878, 7.507], [2.492, 4.317, 8.186], [4.984, 8.633, 8.186], [1.742, 8.538, 9.006], [1.704, 5.872, 9.006], [4.197, 1.556, 9.006], [4.234, 4.221, 9.006], [4.03, 7.173, 9.006], [1.538, 2.856, 9.006], [-0.0, 5.756, 9.964], [2.492, 1.439, 9.964], [2.492, 7.194, 10.247], [-0.0, 2.878, 10.247], [0.87, 7.067, 11.339], [3.363, 2.75, 11.339], [0.7, 4.346, 11.34], [3.192, 0.029, 11.34], [3.414, 5.854, 11.339], [0.921, 1.537, 11.339], [1.644, 0.01, 12.758], [4.136, 4.327, 12.758], [4.168, 7.203, 12.758], [1.676, 2.887, 12.758], [4.151, 1.42, 12.758], [1.659, 5.737, 12.758], [2.493, 7.195, 13.892], [0.001, 2.878, 13.892], [2.493, 1.439, 13.904], [0.001, 5.756, 13.904], [0.0, -0.0, 13.918], [2.492, 4.316, 13.918], [0.83, 1.441, 15.222], [3.322, 5.757, 15.222], [3.327, 2.879, 15.221], [0.835, 7.195, 15.221], [3.324, 8.631, 15.221], [0.832, 4.314, 15.221], [1.665, 2.878, 16.555], [4.157, 1.438, 16.555], [1.665, 5.755, 16.555], [4.156, 4.317, 16.555], [1.664, 0.0, 16.555], [4.158, 7.195, 16.555], [0.006, 2.878, 17.697], [2.499, 1.439, 17.696], [0.007, 5.756, 17.696], [2.498, 4.317, 17.698], [0.006, 0.0, 17.698], [2.499, 7.194, 17.697], [0.84, 4.316, 20.035], [3.333, 2.878, 20.034], [0.841, 7.194, 20.034], [3.333, 5.755, 20.034], [0.841, 1.438, 20.034], [3.332, -0.0, 20.035], [4.987, 2.877, 22.38], [2.495, 1.438, 22.38], [4.987, 5.755, 22.38], [2.495, 4.316, 22.38], [4.987, 8.632, 22.38], [2.495, 7.193, 22.38], [1.661, 2.877, 23.521], [4.153, 1.438, 23.521], [1.661, 5.755, 23.521], [4.153, 4.316, 23.521], [1.661, 8.632, 23.521], [4.153, 7.193, 23.521], [0.83, 4.316, 24.843], [3.322, 2.877, 24.843], [0.83, 7.193, 24.843], [3.322, 5.755, 24.843], [0.83, 1.438, 24.843], [3.322, 8.632, 24.843], [-0.001, 2.877, 26.165], [2.492, 1.438, 26.165], [-0.001, 5.754, 26.165], [2.492, 4.316, 26.165], [-0.001, 8.632, 26.165], [2.492, 7.193, 26.165], [1.658, 2.877, 27.305], [4.15, 1.438, 27.305], [1.658, 5.755, 27.305], [4.15, 4.316, 27.305], [1.658, 8.632, 27.305], [4.15, 7.193, 27.305], [0.82, 4.316, 29.648], [3.312, 2.877, 29.648], [0.82, 7.194, 29.648], [3.312, 5.755, 29.648], [0.82, 1.438, 29.648], [3.312, -0.001, 29.648], [1.655, 2.879, 31.982], [4.148, 1.437, 31.982], [1.656, 5.754, 31.982], [4.145, 4.316, 31.98], [1.653, 8.632, 31.98], [4.147, 7.195, 31.982], [-0.003, 2.877, 33.122], [2.489, 1.438, 33.118], [-0.003, 5.755, 33.118], [2.488, 4.316, 33.129], [-0.004, 8.632, 33.129], [2.489, 7.194, 33.122]]}}], "notes_on_the_results": {"notes": ["in cell 1 the two interfaces together hold much more O than the semiconductor's formula gives, as the search could add and remove atoms; a real contact with less O to draw on could have another barrier", "at electron barriers under 0.27 eV the Fermi level is inside r²SCAN's own conduction band, whose electrons may hold the barrier up", "a negative interface energy may mean that the two crystals gain by reacting, or may come from where a free chemical potential was put in its range. The barrier is that of the arrangements found, and another search could give a different one", "the search could add or remove atoms at the chemical potentials given, as if from a reservoir, and the interface energy includes what that gained; had the two crystals been their only source, with pure elements left over, the same cells would give −0.46 J/m², or less if those elements reacted in turn"]}, "run_times": ["structure search with the learned potential PET-MAD, 2 runs (208 to 279 atoms): 781 to 1,160 s each on 16 vCPUs (AMD EPYC, Intel Xeon).", "r²SCAN relaxation in our DFT code (208 atoms): 764 s on 16 vCPUs (Intel Xeon).", "r²SCAN single point in our DFT code (208 atoms): 2,390 s on 16 vCPUs (AMD EPYC)."]}